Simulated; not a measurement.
{"material": "amorphous Si₅₂Mg₄₈ oxide", "family": "silicate, aluminate and oxynitride glasses", "design": {"Al": 0, "Mg": 48, "Sr": 0, "La": 0, "Y": 0, "Sc": 0, "Ta": 0, "Ti": 0, "nitrogen": 0}, "nominal_atomic_percent": {"Si": 20.64, "Mg": 19.05, "O": 60.32}, "method": "A learned potential (a NEP fitted to r²SCAN) cooled 16 melts of about 399 atoms from 3912 K at 7 K/ps in LAMMPS. Anions were kept from pairing in the melts, and any percentage of N in the name is of the anions. The densities and neighbours are the potential's, at 300 K, over the 16 that stayed amorphous. The mean coordination counts the anions around a cation, which lie within 2.7 Å of Mg and 2.1 Å of Si. The neighbours are counted in the same way. The rest are means over small cells, which the potential quenched faster. r²SCAN in the DFT code relaxed the atoms without spin, in a cell whose volume the potential had set, and HSE06 was run on the result. A gap lies between a cell's highest filled and lowest empty levels at Γ, so tail and defect states count. The formation energy is from the elements' crystals and O₂ and N₂ molecules, with no correction. The quench is many orders of magnitude faster than any real melt's, and the glass has no hydrogen or pores, so a deposited film may be denser or lighter. This composition may crystallise or unmix when it is really melted.", "check_against_measurements": {"summary": "This method's density was compared with 56 measurements on bulk silicate, aluminate and oxynitride glasses, of which 23 were new after the potential's last refit. It was 4% low on average and 11% low at worst, in the only glass with Ta, and a change between two glasses was off by 3.7% (root mean square). Only one glass had Ti, and every one with nitrogen also had Mg, Sr, Sc, Y or La. The number density is the same quantity over the known mean mass, so it has the same errors. No deposited film was compared, and nor was any gap, formation energy or coordination number.", "properties": {"density": {"bar": "met", "least_change_taken_as_resolved": "8%"}, "number density": {"bar": "met", "least_change_taken_as_resolved": "8%"}}}, "density_g_per_cm3": {"mean": 2.589, "standard_error": 0.005}, "atoms_per_nm3": {"mean": 77.675, "standard_error": 0.137}, "mean_coordination": {"mean": 4.358, "standard_error": 0.01}, "formation_energy_ev_per_atom": {"mean": -2.928, "standard_error": 0.003}, "r2scan_gap_ev": {"mean": 4.392, "standard_error": 0.068}, "hse06_gap_ev": {"mean": 5.493, "standard_error": 0.07}, "each_glass_density_g_per_cm3": [2.589, 2.6, 2.583, 2.621, 2.576, 2.554, 2.587, 2.602, 2.618, 2.592, 2.573, 2.595, 2.607, 2.582, 2.561, 2.589], "neighbours": {"Mg": {"O": {"number": 4.745, "distance_angstrom": 2.08}}, "Si": {"O": {"number": 4.001, "distance_angstrom": 1.633}}}, "small_cells": {"asked": 6, "relaxed": 6, "with_hse06": 6, "whose_relaxation_ended_early": 0, "with_crystalline_order": 0}, "run_times": ["a learned potential's quench at 7 K/ps in LAMMPS, 4 melts to a run, 4 runs (398 to 401 atoms): 4,022 to 4,281 s each on 4 vCPUs (AMD EPYC).", "a learned potential's quench of 6 small cells in LAMMPS (78 atoms): 286 s on 4 vCPUs (AMD EPYC).", "r²SCAN relaxation, 6 runs (78 to 81 atoms): 30 to 51 s each on 16 vCPUs (Intel Xeon).", "r²SCAN single point, 6 runs (78 to 81 atoms): 6 to 12 s each on 16 vCPUs (AMD EPYC, Intel Xeon).", "HSE06 single point, 6 runs (78 to 81 atoms): 20 to 64 s each on 16 vCPUs (Intel Xeon)."]}